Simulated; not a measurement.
{"material": "amorphous SiO₂/largely crystalline HfO₂ with an oxide layer of 75% Ho and 25% U", "family": "dipole layers between amorphous silica and largely crystalline hafnia", "design": {"dopant": "U", "codopant": "Ho", "share": 75}, "added_cations_1e14_per_cm2": {"Ho": 5.44, "U": 1.81}, "method": "Learned potentials made this structure. NEP89 quenched the two films, and PET-MAD relaxed them, and then, with every mass set to 25 u, melted the middle of the stack at 5000 K, held it at 3200 K for 4.5 ps, cooled it to 1400 K in 9 ps and then to 100 K, and relaxed it. r²SCAN in our DFT code at 500 eV (PAW, Γ point, dipole correction) then relaxed it for up to 12 steps, towards 0.12 eV/Å. Atoms tagged 0 stayed where the potentials put them, and those tagged 2 moved as one body. The undoped stacks' and crystalline oxides' values were calculated beforehand in our DFT code, with the same PAW files. A threshold shift is the vacuum step of a blank, which is the same stack with a layer of HfO₂, less this stack's. The learned potential is poor for open 4f shells, so it melted Y in place of Ho, and only the DFT relaxation tells the two apart. There Ho is trivalent, with its 4f electrons held in the core, so their levels are left out of the gap.", "check_against_measurements": "This method missed its check: for six elements, differences between mean shifts were 0.32 V off, where 0.25 was allowed and predicting no change gives 0.44. That supports a large change's direction, and not its size. The other quantities are unchecked. No measured shift was compared for Ho. No measured shift was compared for U.", "limits": "There is no silicon channel, gate metal or fixed charge, and the layer was put at the interface by hand. The potentials have no explicit long-range electrostatics. PET-MAD's energies favour large dipoles more than r²SCAN's do, so it probably exaggerates differences between layers. The slab's free faces can set its gap. The melt's height is fixed by an assumed volume for each oxide, which the added thickness mostly repeats.", "note": "This is one small glass. Its step scatters from glass to glass by 0.6 to 1.2 V, depending on the layer, so only the mean of many is a prediction. A state's shares are as our DFT code divides it among the atoms, and another division would give other shares.", "caution": "Some of these results are doubtful; see the notes after them.", "zero_of_the_shifts": "The blank only adds HfO₂ to HfO₂, which should shift nothing, yet its vacuum step lies 0.26 ± 0.05 V from that of the stack with no layer, for an unknown cause. So the zero of these shifts is unsure by about that much, and those from the blank were mostly more negative than the measured ones. This layer's mean shift is negative from the blank and positive from the stack with no layer, so the calculation doesn't show which way it moves a threshold.", "threshold_shift_of_all_cells_V": {"mean": -0.225, "standard_error": 0.073, "cells": 126, "mean_from_the_stack_with_no_layer": 0.042}, "r2SCAN": {"vacuum_step_hafnia_less_silica_eV": -1.305, "slab_gap_eV": 1.055, "highest_filled_state_shares": {"O": 0.95, "Si": 0.0, "Hf": 0.05, "U": 0.0, "Ho": 0.0}, "lowest_empty_state_shares": {"O": 0.09, "Si": 0.0, "Hf": 0.0, "U": 0.9, "Ho": 0.0}, "threshold_shift_V": 0.557, "largest_force_left_eV_per_angstrom": 0.104, "dopants": {"Ho": {"effective_coordination_number": 5.14, "oxygen_bond_angstrom": 2.236, "share_of_its_oxygens_on_Si": 0.52, "share_of_its_oxygens_on_Hf": 0.52}, "U": {"effective_coordination_number": 4.1, "oxygen_bond_angstrom": 2.002, "share_of_its_oxygens_on_Si": 0.44, "share_of_its_oxygens_on_Hf": 0.22}}, "Si_O_Si_bridges": 39, "oxygens_on_one_Si": 19, "O_O_bonds": 0}, "structure_from_the_learned_potentials": {"cell_angstrom": [10.5, 10.5, 29.0], "elements": "O Si Si O Si Si O O O O O O O O Si Si O Si O O Si O Si O O O O O O O O O Si Si Si Si O Si O O O O O O O O O Si Si Si O O Si O Si Si Si O O Si O Si O O O O O O O O Si O O O O Hf O Hf Hf O O Hf O O Hf O O O O O O O O O Hf O O O O Hf Hf O Hf Hf Hf O O Hf O Hf O O Hf Hf Hf O Hf O Hf Hf O Hf O O O O O O O O O O O O Hf O O Hf O O Hf Hf O O O U O Ho O O O O O U O Ho O Ho O O O O Ho Ho Ho O O", "tags": "00111101010010011110101010000111100000111001111110000100010111100000100121211221211121122222111212121221122221222221121211111112212111122221121211111111111111111111111", "positions_angstrom": [[3.792, 8.636, 7.39], [7.759, 6.128, 5.657], [9.257, 1.078, 8.987], [4.618, 9.355, 11.939], [10.372, 8.817, 8.567], [0.363, 10.301, 10.991], [2.529, 9.743, 5.461], [4.034, 5.067, 9.543], [0.84, 8.974, 7.264], [9.726, 7.364, 8.637], [9.82, 1.981, 7.792], [0.315, 0.647, 5.772], [0.727, 9.14, 9.931], [5.934, 2.507, 5.366], [5.158, 8.145, 8.131], [4.726, 9.635, 10.344], [8.33, 4.673, 12.174], [3.191, 1.159, 8.788], [5.633, 2.368, 10.211], [5.305, 6.587, 7.749], [9.677, 3.981, 12.789], [7.894, 6.068, 7.268], [4.592, 5.249, 11.037], [7.062, 10.428, 5.32], [7.902, 1.511, 9.771], [6.581, 5.103, 5.208], [7.075, 1.338, 7.518], [5.059, 8.904, 5.083], [7.426, 7.683, 5.248], [4.967, 8.171, 9.714], [4.576, 9.954, 14.792], [6.054, 10.441, 9.904], [7.809, 5.728, 11.013], [0.003, 4.905, 5.796], [1.467, 10.311, 6.545], [2.9, 5.617, 5.59], [6.392, 8.9, 7.388], [5.436, 4.038, 5.674], [3.947, 1.442, 12.335], [8.137, 7.219, 11.428], [10.377, 1.185, 10.227], [0.161, 3.307, 5.642], [8.515, 2.015, 5.47], [6.18, 5.521, 10.996], [6.389, 2.342, 12.764], [1.574, 0.301, 11.932], [2.644, 2.364, 9.679], [10.028, 2.838, 17.256], [6.152, 1.349, 8.961], [7.073, 1.446, 5.9], [10.377, 5.223, 7.394], [4.625, 1.343, 8.098], [3.629, 8.592, 5.754], [8.562, 5.238, 9.622], [6.535, 8.962, 5.749], [9.963, 1.967, 6.172], [4.356, 5.309, 8.013], [4.314, 3.83, 11.816], [9.2, 5.596, 5.074], [5.132, 2.427, 11.756], [3.39, 10.342, 9.794], [7.209, 6.706, 15.682], [9.246, 10.008, 8.529], [1.372, 5.433, 5.122], [4.016, 4.548, 5.003], [2.956, 5.472, 7.215], [5.168, 4.098, 7.289], [2.117, 0.875, 7.619], [6.343, 5.328, 15.676], [3.246, 7.139, 5.182], [9.157, 5.873, 8.247], [9.687, 1.674, 18.386], [4.315, 7.419, 23.997], [6.526, 8.124, 15.761], [0.818, 10.233, 23.952], [6.187, 9.882, 19.67], [2.369, 6.78, 19.497], [0.817, 3.614, 22.462], [4.318, 8.865, 22.475], [8.252, 6.564, 14.462], [6.069, 5.028, 21.981], [0.914, 8.127, 18.857], [9.486, 9.225, 18.333], [0.492, 7.394, 17.031], [4.316, 3.613, 22.465], [0.148, 7.655, 14.438], [4.421, 9.057, 20.237], [6.069, 10.278, 21.991], [0.816, 4.979, 23.938], [7.815, 10.233, 23.952], [7.819, 4.98, 23.938], [2.567, 5.027, 21.982], [7.551, 0.906, 19.762], [0.873, 4.022, 20.288], [4.102, 7.734, 18.686], [7.814, 2.175, 23.993], [2.8, 4.383, 17.737], [7.814, 7.42, 23.996], [2.389, 4.203, 13.606], [6.066, 6.275, 23.568], [8.184, 7.618, 18.718], [4.315, 2.173, 23.996], [0.817, 8.867, 22.478], [2.212, 3.902, 15.775], [6.364, 10.12, 15.461], [2.568, 2.499, 22.18], [9.567, 7.752, 22.186], [7.817, 8.866, 22.476], [9.566, 10.279, 21.996], [6.137, 4.572, 19.909], [6.066, 7.752, 22.185], [2.566, 10.28, 21.993], [9.566, 6.274, 23.568], [9.565, 1.032, 23.577], [2.566, 6.275, 23.568], [9.972, 6.773, 19.492], [9.515, 4.853, 19.824], [0.817, 2.175, 23.992], [9.431, 0.071, 19.815], [6.066, 1.028, 23.574], [0.702, 7.058, 11.962], [10.064, 6.264, 15.646], [4.718, 5.805, 19.062], [6.6, 1.614, 15.626], [0.625, 9.428, 20.326], [7.928, 8.974, 20.338], [7.611, 5.938, 19.616], [9.566, 2.5, 22.182], [4.321, 10.231, 23.949], [6.204, 8.094, 18.607], [4.318, 4.979, 23.938], [3.531, 6.187, 11.799], [9.11, 2.507, 13.199], [2.587, 8.86, 17.903], [2.676, 4.796, 19.754], [9.568, 5.027, 21.98], [6.065, 2.5, 22.181], [7.815, 3.614, 22.463], [2.567, 7.753, 22.185], [6.173, 0.008, 17.677], [4.759, 4.981, 17.015], [2.567, 1.03, 23.575], [7.914, 3.594, 20.312], [0.817, 7.419, 23.996], [1.657, 5.778, 15.445], [1.744, 5.956, 12.967], [8.692, 2.928, 16.319], [2.068, 2.538, 11.619], [2.834, 7.828, 13.721], [0.474, 4.088, 11.831], [4.278, 3.697, 20.373], [7.564, 9.988, 13.794], [10.128, 4.737, 14.171], [3.199, 9.899, 13.267], [4.146, 3.704, 15.637], [7.28, 3.308, 14.623], [6.045, 3.73, 18.064], [2.26, 8.012, 15.855], [10.044, 4.336, 17.93], [1.996, 10.158, 14.662], [9.594, 9.92, 11.899], [0.867, 2.588, 16.39], [8.934, 8.214, 13.098], [8.013, 0.963, 12.084], [7.262, 1.926, 17.8], [4.053, 6.884, 16.774], [8.33, 6.615, 16.91]]}, "structure_after_r2SCAN": {"cell_angstrom": [10.5, 10.5, 29.0], "elements": "O Si Si O Si Si O O O O O O O O Si Si O Si O O Si O Si O O O O O O O O O Si Si Si Si O Si O O O O O O O O O Si Si Si O O Si O Si Si Si O O Si O Si O O O O O O O O Si O O O O Hf O Hf Hf O O Hf O O Hf O O O O O O O O O Hf O O O O Hf Hf O Hf Hf Hf O O Hf O Hf O O Hf Hf Hf O Hf O Hf Hf O Hf O O O O O O O O O O O O Hf O O Hf O O Hf Hf O O O U O Ho O O O O O U O Ho O Ho O O O O Ho Ho Ho O O", "tags": "00111101010010011110101010000111100000111001111110000100010111100000100121211221211121122222111212121221122221222221121211111112212111122221121211111111111111111111111", "positions_angstrom": [[3.792, 8.636, 7.39], [7.759, 6.128, 5.657], [9.25, 1.09, 8.988], [4.709, 9.419, 11.932], [10.383, 8.827, 8.576], [0.411, 10.382, 10.972], [2.529, 9.743, 5.461], [4.049, 5.07, 9.544], [0.84, 8.974, 7.264], [9.739, 7.369, 8.644], [9.82, 1.981, 7.792], [0.315, 0.647, 5.772], [0.756, 9.2, 9.926], [5.934, 2.507, 5.366], [5.158, 8.145, 8.131], [4.756, 9.657, 10.323], [8.341, 4.774, 12.178], [3.192, 1.167, 8.784], [5.64, 2.396, 10.182], [5.305, 6.587, 7.749], [9.723, 4.105, 12.739], [7.894, 6.068, 7.268], [4.601, 5.304, 11.027], [7.062, 10.428, 5.32], [7.907, 1.528, 9.783], [6.581, 5.103, 5.208], [7.075, 1.338, 7.518], [5.059, 8.904, 5.083], [7.426, 7.683, 5.248], [4.957, 8.181, 9.714], [4.628, 10.181, 14.728], [6.068, 10.447, 9.845], [7.81, 5.817, 11.007], [0.003, 4.905, 5.796], [1.467, 10.311, 6.545], [2.9, 5.617, 5.59], [6.392, 8.9, 7.388], [5.436, 4.038, 5.674], [3.994, 1.515, 12.323], [8.143, 7.308, 11.414], [10.38, 1.243, 10.215], [0.161, 3.307, 5.642], [8.515, 2.015, 5.47], [6.18, 5.608, 11.014], [6.456, 2.438, 12.72], [1.618, 0.435, 11.902], [2.653, 2.39, 9.656], [10.106, 3.096, 17.118], [6.153, 1.361, 8.944], [7.073, 1.446, 5.9], [10.377, 5.223, 7.394], [4.625, 1.343, 8.098], [3.629, 8.592, 5.754], [8.55, 5.275, 9.634], [6.535, 8.962, 5.749], [9.963, 1.967, 6.172], [4.356, 5.309, 8.013], [4.348, 3.881, 11.803], [9.2, 5.596, 5.074], [5.189, 2.49, 11.729], [3.403, 10.37, 9.821], [7.29, 6.886, 15.62], [9.251, 10.015, 8.553], [1.372, 5.433, 5.122], [4.016, 4.548, 5.003], [2.956, 5.472, 7.215], [5.168, 4.098, 7.289], [2.117, 0.875, 7.619], [6.434, 5.506, 15.627], [3.246, 7.139, 5.182], [9.157, 5.873, 8.247], [9.75, 1.944, 18.248], [4.452, 7.68, 23.889], [6.597, 8.304, 15.645], [0.955, 10.494, 23.844], [6.298, 10.123, 19.569], [2.504, 7.025, 19.395], [0.954, 3.874, 22.354], [4.455, 9.126, 22.367], [8.333, 6.679, 14.412], [6.206, 5.289, 21.872], [1.033, 8.368, 18.749], [9.621, 9.462, 18.222], [0.6, 7.569, 16.938], [4.453, 3.874, 22.356], [0.213, 7.767, 14.355], [4.534, 9.289, 20.119], [6.206, 10.539, 21.882], [0.953, 5.24, 23.829], [7.952, 10.494, 23.843], [7.956, 5.241, 23.829], [2.704, 5.288, 21.873], [7.666, 1.138, 19.63], [1.001, 4.275, 20.173], [4.221, 7.965, 18.568], [7.951, 2.436, 23.885], [2.906, 4.587, 17.651], [7.951, 7.681, 23.887], [2.414, 4.282, 13.55], [6.203, 6.536, 23.459], [8.308, 7.859, 18.648], [4.452, 2.434, 23.887], [0.954, 9.128, 22.369], [2.341, 4.053, 15.71], [6.434, 10.314, 15.396], [2.704, 2.759, 22.072], [9.704, 8.013, 22.077], [7.954, 9.127, 22.368], [9.702, 10.54, 21.887], [6.277, 4.801, 19.811], [6.203, 8.013, 22.076], [2.703, 10.54, 21.884], [9.703, 6.535, 23.459], [9.702, 1.292, 23.468], [2.703, 6.536, 23.459], [10.107, 7.012, 19.4], [9.647, 5.094, 19.721], [0.954, 2.436, 23.883], [9.55, 0.312, 19.708], [6.203, 1.289, 23.466], [0.673, 7.092, 11.898], [10.134, 6.41, 15.61], [4.86, 6.041, 18.951], [6.742, 1.79, 15.529], [0.756, 9.684, 20.201], [8.063, 9.233, 20.229], [7.744, 6.18, 19.53], [9.703, 2.761, 22.073], [4.458, 10.492, 23.841], [6.332, 8.335, 18.514], [4.455, 5.24, 23.829], [3.5, 6.226, 11.755], [9.169, 2.647, 13.203], [2.701, 9.074, 17.762], [2.805, 5.043, 19.674], [9.704, 5.288, 21.871], [6.202, 2.76, 22.072], [7.952, 3.875, 22.354], [2.704, 8.014, 22.077], [6.28, 0.224, 17.561], [4.862, 5.158, 16.948], [2.704, 1.291, 23.466], [8.057, 3.836, 20.197], [0.954, 7.68, 23.888], [1.75, 5.922, 15.348], [1.735, 6.054, 12.941], [8.758, 3.23, 16.203], [2.121, 2.645, 11.583], [2.882, 7.978, 13.614], [0.5, 4.173, 11.753], [4.409, 3.953, 20.271], [7.633, 10.124, 13.723], [10.236, 4.932, 14.056], [3.263, 10.009, 13.206], [4.277, 3.867, 15.561], [7.32, 3.512, 14.54], [6.16, 3.912, 17.984], [2.354, 8.131, 15.784], [10.176, 4.605, 17.775], [2.066, 10.263, 14.601], [9.674, 10.01, 11.921], [0.934, 2.779, 16.254], [8.95, 8.33, 13.06], [8.121, 1.088, 12.097], [7.386, 2.144, 17.68], [4.14, 7.064, 16.664], [8.412, 6.855, 16.844]]}, "notes_on_the_results": {"known_limit": "Where our DFT code holds a lanthanide's 4f shell in the core, it uses pslibrary's PAW files with an added f projector. That projector was set by agreement with VASP, so a repeat in VASP isn't wholly independent. "}, "run_times": ["melt and quench of 2 cells with the learned potential PET-MAD, 64 runs (167 atoms): 2,405 to 5,706 s each on 4 vCPUs (AMD EPYC, Intel Xeon).", "r²SCAN relaxation in our DFT code, 128 runs (167 atoms): 357 to 2,439 s each on 16 vCPUs (AMD EPYC, Intel Xeon).", "HSE06 single point in our DFT code, 4 runs (167 atoms): 671 to 1,507 s each on 16 vCPUs (AMD EPYC, Intel Xeon)."]}